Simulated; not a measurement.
{"series": "A molecule breaks one of a surface atom's bonds (the etchant: H₂O; the proton's relay: NH₃; the surface: Si(110), with one H on each top Si atom; the site: 1; the atom's end groups at first: (OH); the kind of bond: one to the solid; the earlier steps' gas: H₂O)", "what_changes": "the number of earlier steps on that atom, and where an atom has unlike bonds the one that breaks", "about": "These values are gathered from the members' own records, and the series may have further members that aren't given here. A pair of members is compared in the methods that have both. The methods disagree on it if two put it in opposite orders, each by more than any stated margin, and it's otherwise too close to tell if one is within that margin. Signs are counted likewise. A percentage is null where the mean size is within the margin. Agreement between methods doesn't show that they're right.", "quantities": [{"quantity": "the saddle's energy from the gas, in eV", "methods_and_checks": ["Plane-wave PAW DFT on slabs in VASP 6.6.1, with no zero-point terms. A learned potential proposed the structures, r²SCAN+rVV10 converged them, and any other method is a single point on those. Where 17 saddles from the same search were set against experiments, mostly for small molecules on silicon and metals, r²SCAN+rVV10's energy from the gas was off by 0.38 eV on average (70% of their mean size), and too low in 16. Against seven measured activation energies of eliminations from silanes, halodisilanes and germanes in the gas, r²SCAN+rVV10 with zero-point terms was off by 0.18 eV on average (8%), and missed our mark on the changes between like reactions (0.28 eV off, or about 100% of their mean size). On those molecules ωB97M-V (7%) and CCSD(T) (5%) met our marks. The highest step of one atom's removal didn't predict the measured activation energies of eight whole etches of Si and SiO₂, and missed our mark. Three of those, all by halogens or their atoms, had a stage for which no path to a stable product was found, and the other five were off by 0.8 eV on average (about 80%). These checks, and any counts of repeated searches, are from calculations in our DFT code, another code. The quickest 26 of 28 steps that were searched afresh in both codes had the same sort of outcome, though in one a search found only a part of the path. Their r²SCAN+rVV10 barriers and other energies differed by a mean 0.018 eV (under 2%), and by at most 0.05 eV but for two reaction energies (0.13 and 0.28 eV), whose searches probably found different products. The other 2 weren't compared. RPBE has no dispersion term, so can put a state that dispersion binds, as it does a large adsorbed molecule, far too high. The methods' agreement is therefore also counted without it. A value “on a cluster” is a hybrid's on the slab, corrected to the named method on a cluster that is cut from it, and so isn't independent of that hybrid's."], "members": [{"member": "0, (*Si)(*SiH)₂Si(OH), bond to *Si (a back bond)", "note": "Only a later part of the step has a saddle."}, {"member": "0, (*Si)(*SiH)₂Si(OH), bond to *SiH (a chain bond)", "r²SCAN+rVV10": 1.25, "CCSD(T) on a cluster": 1.73, "HSE06-D3(BJ)": 1.53, "rev-vdW-DF2": 1.22, "RPBE": 2.18, "ωB97M-V on a cluster": 1.6}, {"member": "1, (*Si)(*SiH)Si(OH)₂, bond to *Si (a back bond)", "note": "Only a part of the step has a saddle. Earlier steps pressed their atoms into a tight place, and the value includes the relief of any strain there."}, {"member": "1, (*Si)(*SiH)Si(OH)₂, bond to *SiH (a chain bond)", "note": "Its own record lists a doubt. Its path starts after some of the surface's atoms have changed their bonds, whose barrier wasn't calculated. Earlier steps pressed their atoms into a tight place, and the value includes the relief of any strain there.", "r²SCAN+rVV10": 0.4, "rev-vdW-DF2": 0.43, "RPBE": 1.45, "ωB97M-V on a cluster": 0.55}, {"member": "2, (*Si)Si(OH)₃, bond to *Si (a back bond)", "note": "Only a later part of the step has a saddle. Earlier steps left its group in a pit, and the value includes the relief of any strain there."}]}, {"quantity": "the adsorption energy, in eV", "methods_and_checks": ["Plane-wave PAW DFT on slabs in VASP 6.6.1, with no zero-point terms. A learned potential proposed the structures, r²SCAN+rVV10 converged them, and any other method is a single point on those. Where 17 saddles from the same search were set against experiments, mostly for small molecules on silicon and metals, r²SCAN+rVV10's energy from the gas was off by 0.38 eV on average (70% of their mean size), and too low in 16. Against seven measured activation energies of eliminations from silanes, halodisilanes and germanes in the gas, r²SCAN+rVV10 with zero-point terms was off by 0.18 eV on average (8%), and missed our mark on the changes between like reactions (0.28 eV off, or about 100% of their mean size). On those molecules ωB97M-V (7%) and CCSD(T) (5%) met our marks. The highest step of one atom's removal didn't predict the measured activation energies of eight whole etches of Si and SiO₂, and missed our mark. Three of those, all by halogens or their atoms, had a stage for which no path to a stable product was found, and the other five were off by 0.8 eV on average (about 80%). These checks, and any counts of repeated searches, are from calculations in our DFT code, another code. The quickest 26 of 28 steps that were searched afresh in both codes had the same sort of outcome, though in one a search found only a part of the path. Their r²SCAN+rVV10 barriers and other energies differed by a mean 0.018 eV (under 2%), and by at most 0.05 eV but for two reaction energies (0.13 and 0.28 eV), whose searches probably found different products. The other 2 weren't compared. RPBE has no dispersion term, so can put a state that dispersion binds, as it does a large adsorbed molecule, far too high. The methods' agreement is therefore also counted without it. A value “on a cluster” is a hybrid's on the slab, corrected to the named method on a cluster that is cut from it, and so isn't independent of that hybrid's."], "members": [{"member": "0, (*Si)(*SiH)₂Si(OH), bond to *Si (a back bond)", "note": "Its own record lists a doubt. Its path starts with one bond already parted, for which no saddle was located.", "r²SCAN+rVV10": -0.94, "CCSD(T) on a cluster": -0.79, "HSE06-D3(BJ)": -0.88, "rev-vdW-DF2": -0.89, "RPBE": -0.39, "ωB97M-V on a cluster": -0.81}, {"member": "0, (*Si)(*SiH)₂Si(OH), bond to *SiH (a chain bond)", "r²SCAN+rVV10": -0.96, "CCSD(T) on a cluster": -0.81, "HSE06-D3(BJ)": -0.92, "rev-vdW-DF2": -0.92, "RPBE": -0.43, "ωB97M-V on a cluster": -0.84}, {"member": "1, (*Si)(*SiH)Si(OH)₂, bond to *Si (a back bond)", "note": "Its own record lists a doubt. Earlier steps pressed their atoms into a tight place, and the value includes the relief of any strain there.", "r²SCAN+rVV10": -1.03, "CCSD(T) on a cluster": -0.89, "HSE06-D3(BJ)": -1.0, "rev-vdW-DF2": -1.0, "RPBE": -0.44, "ωB97M-V on a cluster": -0.9}, {"member": "1, (*Si)(*SiH)Si(OH)₂, bond to *SiH (a chain bond)", "note": "Its own record lists a doubt. Its path starts after some of the surface's atoms have changed their bonds, whose barrier wasn't calculated. Earlier steps pressed their atoms into a tight place, and the value includes the relief of any strain there.", "r²SCAN+rVV10": -1.01, "HSE06-D3(BJ)": -0.97, "rev-vdW-DF2": -0.97, "RPBE": -0.43, "ωB97M-V on a cluster": -0.89}, {"member": "2, (*Si)Si(OH)₃, bond to *Si (a back bond)", "note": "Its own record lists a doubt. Its path starts with one bond already parted, for which no saddle was located. Earlier steps left its group in a pit, and the value includes the relief of any strain there.", "r²SCAN+rVV10": -1.08, "CCSD(T) on a cluster": -0.93, "HSE06-D3(BJ)": -1.04, "rev-vdW-DF2": -1.05, "RPBE": -0.49, "ωB97M-V on a cluster": -0.96}], "agreement": {"margin": 0.03, "all methods but CCSD(T) on a cluster and RPBE and ωB97M-V on a cluster": {"on_each_member's_sign": {"agree": 5, "disagree": 0}, "on_each_pair's_order": {"agree": 8, "disagree": 0, "too_close_to_tell": 2}}, "all methods": {"on_each_member's_sign": {"agree": 5, "disagree": 0}, "on_each_pair's_order": {"agree": 6, "disagree": 0, "too_close_to_tell": 4}}, "HSE06-D3(BJ) against r²SCAN+rVV10": {"on_each_member's_sign": {"agree": 5, "disagree": 0}, "on_each_pair's_order": {"agree": 8, "disagree": 0, "too_close_to_tell": 2}, "mean_difference": 0.042, "mean_absolute_difference_as_percent_of_the_mean_size": 4.2, "mean_absolute_difference_in_changes_between_members_as_percent_of_their_mean_size": 17.1}, "rev-vdW-DF2 against r²SCAN+rVV10": {"on_each_member's_sign": {"agree": 5, "disagree": 0}, "on_each_pair's_order": {"agree": 8, "disagree": 0, "too_close_to_tell": 2}, "mean_difference": 0.038, "mean_absolute_difference_as_percent_of_the_mean_size": 3.8, "mean_absolute_difference_in_changes_between_members_as_percent_of_their_mean_size": 14.3}, "RPBE against r²SCAN+rVV10": {"on_each_member's_sign": {"agree": 5, "disagree": 0}, "on_each_pair's_order": {"agree": 6, "disagree": 0, "too_close_to_tell": 4}, "mean_difference": 0.568, "mean_absolute_difference_as_percent_of_the_mean_size": 56.6, "mean_absolute_difference_in_changes_between_members_as_percent_of_their_mean_size": 45.7}, "ωB97M-V on a cluster against r²SCAN+rVV10": {"on_each_member's_sign": {"agree": 5, "disagree": 0}, "on_each_pair's_order": {"agree": 8, "disagree": 0, "too_close_to_tell": 2}, "mean_difference": 0.124, "mean_absolute_difference_as_percent_of_the_mean_size": 12.4, "mean_absolute_difference_in_changes_between_members_as_percent_of_their_mean_size": 8.6}, "CCSD(T) on a cluster against r²SCAN+rVV10": {"on_each_member's_sign": {"agree": 4, "disagree": 0}, "on_each_pair's_order": {"agree": 5, "disagree": 0, "too_close_to_tell": 1}, "mean_difference": 0.147, "mean_absolute_difference_as_percent_of_the_mean_size": 14.7, "mean_absolute_difference_in_changes_between_members_as_percent_of_their_mean_size": 6.1}}}, {"quantity": "the reaction energy, in eV", "methods_and_checks": ["Plane-wave PAW DFT on slabs in VASP 6.6.1, with no zero-point terms. A learned potential proposed the structures, r²SCAN+rVV10 converged them, and any other method is a single point on those. Where 17 saddles from the same search were set against experiments, mostly for small molecules on silicon and metals, r²SCAN+rVV10's energy from the gas was off by 0.38 eV on average (70% of their mean size), and too low in 16. Against seven measured activation energies of eliminations from silanes, halodisilanes and germanes in the gas, r²SCAN+rVV10 with zero-point terms was off by 0.18 eV on average (8%), and missed our mark on the changes between like reactions (0.28 eV off, or about 100% of their mean size). On those molecules ωB97M-V (7%) and CCSD(T) (5%) met our marks. The highest step of one atom's removal didn't predict the measured activation energies of eight whole etches of Si and SiO₂, and missed our mark. Three of those, all by halogens or their atoms, had a stage for which no path to a stable product was found, and the other five were off by 0.8 eV on average (about 80%). These checks, and any counts of repeated searches, are from calculations in our DFT code, another code. The quickest 26 of 28 steps that were searched afresh in both codes had the same sort of outcome, though in one a search found only a part of the path. Their r²SCAN+rVV10 barriers and other energies differed by a mean 0.018 eV (under 2%), and by at most 0.05 eV but for two reaction energies (0.13 and 0.28 eV), whose searches probably found different products. The other 2 weren't compared. RPBE has no dispersion term, so can put a state that dispersion binds, as it does a large adsorbed molecule, far too high. The methods' agreement is therefore also counted without it. A value “on a cluster” is a hybrid's on the slab, corrected to the named method on a cluster that is cut from it, and so isn't independent of that hybrid's."], "members": [{"member": "0, (*Si)(*SiH)₂Si(OH), bond to *Si (a back bond)", "note": "Its own record lists a doubt.", "r²SCAN+rVV10": -0.53, "CCSD(T) on a cluster": -0.46, "HSE06-D3(BJ)": -0.33, "rev-vdW-DF2": -0.44, "RPBE": -0.15, "ωB97M-V on a cluster": -0.54}, {"member": "0, (*Si)(*SiH)₂Si(OH), bond to *SiH (a chain bond)", "note": "It's to the lowest product found. The path's own is +0.22 eV in r²SCAN+rVV10.", "r²SCAN+rVV10": 0.1, "HSE06-D3(BJ)": 0.23, "rev-vdW-DF2": 0.21, "RPBE": 0.83}, {"member": "1, (*Si)(*SiH)Si(OH)₂, bond to *Si (a back bond)", "note": "Its own record lists a doubt. Earlier steps pressed their atoms into a tight place, and the value includes the relief of any strain there. It's to the lowest product found. The path's own is -1.60 eV in r²SCAN+rVV10.", "r²SCAN+rVV10": -1.65, "HSE06-D3(BJ)": -1.42, "rev-vdW-DF2": -1.5, "RPBE": -1.52}, {"member": "1, (*Si)(*SiH)Si(OH)₂, bond to *SiH (a chain bond)", "note": "Its own record lists a doubt. Its path starts after some of the surface's atoms have changed their bonds, whose barrier wasn't calculated. Earlier steps pressed their atoms into a tight place, and the value includes the relief of any strain there.", "r²SCAN+rVV10": -0.34, "HSE06-D3(BJ)": -0.19, "rev-vdW-DF2": -0.21, "RPBE": 0.44, "ωB97M-V on a cluster": -0.5}, {"member": "2, (*Si)Si(OH)₃, bond to *Si (a back bond)", "note": "Its own record lists a doubt. Earlier steps left its group in a pit, and the value includes the relief of any strain there.", "r²SCAN+rVV10": -2.49, "CCSD(T) on a cluster": -2.45, "HSE06-D3(BJ)": -2.23, "rev-vdW-DF2": -2.32, "RPBE": -3.36, "ωB97M-V on a cluster": -2.46}], "agreement": {"margin": 0.03, "all methods but CCSD(T) on a cluster and RPBE and ωB97M-V on a cluster": {"on_each_member's_sign": {"agree": 5, "disagree": 0}, "on_each_pair's_order": {"agree": 10, "disagree": 0}}, "all methods": {"on_each_member's_sign": {"agree": 4, "disagree": 1}, "on_each_pair's_order": {"agree": 10, "disagree": 0}}, "HSE06-D3(BJ) against r²SCAN+rVV10": {"on_each_member's_sign": {"agree": 5, "disagree": 0}, "on_each_pair's_order": {"agree": 10, "disagree": 0}, "mean_difference": 0.194, "mean_absolute_difference_as_percent_of_the_mean_size": 19.0, "mean_absolute_difference_in_changes_between_members_as_percent_of_their_mean_size": 5.2}, "rev-vdW-DF2 against r²SCAN+rVV10": {"on_each_member's_sign": {"agree": 5, "disagree": 0}, "on_each_pair's_order": {"agree": 10, "disagree": 0}, "mean_difference": 0.13, "mean_absolute_difference_as_percent_of_the_mean_size": 12.7, "mean_absolute_difference_in_changes_between_members_as_percent_of_their_mean_size": 3.1}, "RPBE against r²SCAN+rVV10": {"on_each_member's_sign": {"agree": 4, "disagree": 1}, "on_each_pair's_order": {"agree": 10, "disagree": 0}, "mean_difference": 0.23, "mean_absolute_difference_as_percent_of_the_mean_size": 56.6, "mean_absolute_difference_in_changes_between_members_as_percent_of_their_mean_size": 60.1}, "ωB97M-V on a cluster against r²SCAN+rVV10": {"on_each_member's_sign": {"agree": 3, "disagree": 0}, "on_each_pair's_order": {"agree": 3, "disagree": 0}, "mean_difference": -0.0467, "mean_absolute_difference_as_percent_of_the_mean_size": 6.0, "mean_absolute_difference_in_changes_between_members_as_percent_of_their_mean_size": 8.8}, "CCSD(T) on a cluster against r²SCAN+rVV10": {"on_each_member's_sign": {"agree": 2, "disagree": 0}, "on_each_pair's_order": {"agree": 1, "disagree": 0}, "mean_difference": 0.055, "mean_absolute_difference_as_percent_of_the_mean_size": 3.6, "mean_absolute_difference_in_changes_between_members_as_percent_of_their_mean_size": 1.5}}}]}